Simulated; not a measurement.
{"material": "amorphous SiO₂/largely crystalline HfO₂ with an oxide layer of 75% Sn and 25% Al", "family": "dipole layers between amorphous silica and largely crystalline hafnia", "design": {"dopant": "Sn", "codopant": "Al", "share": 25}, "added_cations_1e14_per_cm2": {"Al": 1.81, "Sn": 5.44}, "method": "Learned potentials made this structure. NEP89 quenched the two films, and PET-MAD relaxed them, and then, with every mass set to 25 u, melted the middle of the stack at 5000 K, held it at 3200 K for 4.5 ps, cooled it to 1400 K in 9 ps and then to 100 K, and relaxed it. r²SCAN at 500 eV (PAW, Γ point, dipole correction) then relaxed it for up to 12 steps, towards 0.12 eV/Å. Atoms tagged 0 stayed where the potentials put them, and those tagged 2 moved as one body. The undoped stacks' and crystalline oxides' values were calculated beforehand in the DFT code, with the same PAW files. A threshold shift is the vacuum step of a blank, which is the same stack with a layer of HfO₂, less this stack's.", "check_against_measurements": "This method missed its check: for six elements, differences between mean shifts were 0.32 V off, where 0.25 was allowed and predicting no change gives 0.44. That supports a large change's direction, and not its size. The other quantities are unchecked. Measured with Al alone, in other stacks: +40 mV for each 10¹⁴/cm² (Suarez-Segovia et al., IEEE Electron Device Letters), and +0.12 V for 0.56 nm of its oxide (Zheng et al., IEEE Transactions on Electron Devices, 2022). No measured shift was compared for Sn.", "limits": "There is no silicon channel, gate metal or fixed charge, and the layer was put at the interface by hand. The potentials have no explicit long-range electrostatics. PET-MAD's energies favour large dipoles more than r²SCAN's do, so it probably exaggerates differences between layers. The slab's free faces can set its gap. The melt's height is fixed by an assumed volume for each oxide, which the added thickness mostly repeats.", "note": "This is one small glass. Its step scatters from glass to glass by 0.6 to 1.2 V, depending on the layer, so only the mean of many is a prediction. A state's shares are as the DFT code divides it among the atoms, and another division would give other shares.", "zero_of_the_shifts": "The blank only adds HfO₂ to HfO₂, which should shift nothing, yet its vacuum step lies 0.26 ± 0.05 V from that of the stack with no layer, for an unknown cause. So the zero of these shifts is unsure by about that much, and those from the blank were mostly more negative than the measured ones.", "threshold_shift_of_all_cells_V": {"mean": 0.015, "standard_error": 0.067, "cells": 117, "mean_from_the_stack_with_no_layer": 0.282}, "r2SCAN": {"vacuum_step_hafnia_less_silica_eV": -0.473, "slab_gap_eV": 1.689, "highest_filled_state_shares": {"O": 0.95, "Si": 0.0, "Hf": 0.05, "Al": 0.0, "Sn": 0.0}, "lowest_empty_state_shares": {"O": 0.56, "Si": 0.03, "Hf": 0.02, "Al": 0.01, "Sn": 0.38}, "threshold_shift_V": -0.866, "largest_force_left_eV_per_angstrom": 0.066, "dopants": {"Al": {"effective_coordination_number": 3.94, "oxygen_bond_angstrom": 1.753, "share_of_its_oxygens_on_Si": 0.5, "share_of_its_oxygens_on_Hf": 0.25}, "Sn": {"effective_coordination_number": 4.87, "oxygen_bond_angstrom": 2.034, "share_of_its_oxygens_on_Si": 0.25, "share_of_its_oxygens_on_Hf": 0.68}}, "Si_O_Si_bridges": 43, "oxygens_on_one_Si": 10, "O_O_bonds": 0}, "structure_from_the_learned_potentials": {"cell_angstrom": [10.5, 10.5, 29.0], "elements": "O Si O O O O Si O O O Si O O O Si O O Si O Si O Si O O O Si O Si Si O Si Si O O O O Si O O O O O Si O O O O O Si Si Si Si O O O O O O O O Si O O Si Si Si O O Si O Si O Hf O O O Hf Hf Hf O O O Hf Hf O O O Hf Hf O O Hf O O O O Hf O O Hf Hf Hf O O O O O O Hf O Hf O O O O O Hf O Hf Hf O Hf O Hf O O O O O O Hf O Hf O O O O O Hf Hf O O O O O O O O Al Sn O O O O Sn O O Sn Sn O O Sn Sn O O O Al", "tags": "10101111011001011011101010001011110111000010000100101010010000010110110022222221112212211212111112211222112221112121212121212121221122121211121111111111111111111111111", "positions_angstrom": [[9.633, 3.757, 10.563], [9.276, 6.598, 8.719], [1.232, 10.207, 10.131], [2.996, 5.014, 5.002], [7.698, 2.028, 11.069], [10.036, 8.568, 11.405], [1.58, 5.748, 12.145], [0.768, 2.384, 13.801], [1.563, 6.036, 6.733], [8.885, 6.474, 10.298], [10.269, 10.05, 10.861], [9.256, 2.443, 7.286], [2.486, 1.594, 8.726], [8.421, 4.931, 17.752], [8.118, 1.306, 7.175], [8.979, 10.432, 9.952], [4.856, 3.818, 12.193], [5.619, 5.34, 8.273], [2.71, 6.94, 12.05], [2.696, 0.317, 9.697], [8.335, 7.405, 15.883], [3.418, 9.474, 7.256], [4.506, 8.721, 11.43], [8.483, 7.932, 8.201], [4.562, 7.864, 13.921], [4.455, 5.193, 5.705], [5.246, 6.572, 5.342], [1.819, 4.564, 6.069], [4.93, 10.282, 11.473], [4.248, 5.209, 7.363], [4.209, 7.449, 12.358], [0.714, 3.618, 10.217], [2.056, 4.884, 13.395], [1.292, 2.376, 11.133], [0.328, 7.123, 8.665], [8.09, 7.293, 12.761], [7.945, 3.259, 14.288], [1.538, 4.922, 10.731], [0.644, 3.569, 8.574], [4.739, 2.2, 7.419], [10.146, 8.079, 6.291], [4.772, 8.794, 6.68], [9.346, 7.146, 11.727], [6.522, 4.073, 7.754], [7.016, 1.912, 6.142], [3.622, 9.763, 8.859], [6.17, 6.789, 7.801], [6.35, 10.405, 10.696], [5.922, 2.996, 6.663], [5.887, 7.631, 6.427], [7.586, 0.76, 10.084], [8.675, 8.676, 6.775], [5.512, 3.169, 16.06], [8.685, 10.321, 6.824], [10.181, 0.592, 12.105], [0.257, 4.085, 5.966], [2.465, 3.141, 6.591], [0.059, 6.286, 12.392], [2.119, 8.528, 7.109], [7.323, 1.287, 8.59], [10.026, 3.853, 7.42], [3.101, 0.407, 6.523], [5.366, 3.873, 5.403], [5.689, 4.948, 11.36], [0.922, 7.451, 7.172], [8.369, 3.427, 11.464], [8.887, 3.342, 13.002], [9.201, 5.213, 7.82], [0.966, 1.489, 12.501], [5.246, 5.176, 9.824], [3.167, 1.871, 7.271], [7.318, 8.254, 5.937], [9.784, 2.419, 22.468], [8.43, 9.423, 23.929], [3.179, 5.919, 23.939], [8.429, 5.919, 23.93], [9.797, 5.918, 22.462], [7.128, 4.167, 23.568], [9.797, 9.42, 22.46], [1.833, 6.38, 18.98], [6.921, 4.557, 14.299], [4.588, 9.32, 20.353], [1.882, 7.669, 23.569], [7.134, 7.67, 23.56], [9.65, 2.292, 20.385], [8.371, 0.683, 21.979], [5.98, 2.421, 23.997], [7.197, 6.544, 17.534], [0.199, 7.616, 19.339], [3.121, 4.162, 21.988], [6.192, 7.514, 18.994], [1.875, 0.671, 23.576], [5.866, 5.004, 17.82], [3.651, 0.506, 18.4], [4.397, 5.894, 20.287], [3.516, 3.622, 18.176], [7.558, 8.428, 20.065], [0.727, 2.419, 23.998], [5.65, 4.167, 22.184], [5.234, 0.66, 19.73], [7.155, 3.302, 17.383], [4.545, 5.92, 22.466], [0.401, 4.167, 22.186], [5.989, 5.924, 23.988], [10.025, 0.42, 15.682], [7.301, 9.588, 14.695], [3.133, 7.672, 21.984], [5.649, 0.673, 22.184], [4.533, 2.421, 22.475], [7.123, 3.604, 19.526], [3.52, 7.699, 19.689], [3.42, 2.666, 14.583], [5.99, 9.418, 23.99], [6.803, 2.022, 14.024], [5.66, 7.671, 22.172], [0.363, 3.839, 18.422], [7.128, 0.672, 23.567], [8.347, 9.981, 17.829], [4.544, 9.421, 22.468], [10.46, 2.072, 16.725], [3.171, 2.422, 23.957], [9.197, 4.108, 19.579], [8.372, 4.16, 21.98], [1.971, 4.794, 17.685], [0.738, 5.923, 23.993], [9.599, 9.304, 20.267], [3.178, 9.422, 23.94], [4.676, 2.465, 20.381], [0.401, 0.674, 22.185], [3.12, 0.683, 21.989], [2.019, 9.879, 17.696], [5.814, 7.097, 15.969], [1.876, 4.166, 23.575], [8.421, 2.421, 23.948], [8.778, 2.18, 18.005], [0.412, 7.67, 22.175], [1.215, 3.661, 16.078], [8.384, 7.672, 21.975], [4.1, 1.984, 17.005], [9.258, 9.249, 16.372], [7.105, 10.381, 19.9], [0.737, 9.417, 23.991], [8.69, 7.483, 18.676], [0.367, 8.507, 17.418], [2.22, 1.113, 16.346], [2.113, 0.377, 12.901], [9.874, 5.903, 20.307], [2.828, 5.879, 16.184], [6.176, 0.376, 14.382], [9.132, 0.642, 19.355], [4.833, 0.533, 15.56], [3.597, 8.269, 17.768], [8.644, 3.018, 15.708], [5.037, 0.198, 13.05], [3.059, 0.367, 14.579], [2.597, 9.155, 15.586], [3.748, 0.701, 10.87], [3.807, 7.527, 15.886], [6.99, 7.624, 14.372], [1.824, 8.9, 19.576], [7.252, 4.581, 11.361], [5.16, 4.219, 19.564], [5.206, 3.451, 14.097], [0.468, 0.713, 18.252], [5.39, 6.352, 12.118], [5.854, 1.753, 18.064], [1.839, 3.573, 14.448]]}, "structure_after_r2SCAN": {"cell_angstrom": [10.5, 10.5, 29.0], "elements": "O Si O O O O Si O O O Si O O O Si O O Si O Si O Si O O O Si O Si Si O Si Si O O O O Si O O O O O Si O O O O O Si Si Si Si O O O O O O O O Si O O Si Si Si O O Si O Si O Hf O O O Hf Hf Hf O O O Hf Hf O O O Hf Hf O O Hf O O O O Hf O O Hf Hf Hf O O O O O O Hf O Hf O O O O O Hf O Hf Hf O Hf O Hf O O O O O O Hf O Hf O O O O O Hf Hf O O O O O O O O Al Sn O O O O Sn O O Sn Sn O O Sn Sn O O O Al", "tags": "10101111011001011011101010001011110111000010000100101010010000010110110022222221112212211212111112211222112221112121212121212121221122121211121111111111111111111111111", "positions_angstrom": [[9.678, 3.878, 10.528], [9.276, 6.598, 8.719], [1.31, 10.243, 10.202], [2.996, 5.014, 5.002], [7.772, 2.116, 11.045], [10.051, 8.649, 11.412], [1.665, 5.841, 12.086], [0.872, 2.535, 13.791], [1.563, 6.036, 6.733], [8.912, 6.526, 10.301], [10.337, 10.132, 10.908], [9.256, 2.443, 7.286], [2.486, 1.594, 8.726], [8.614, 5.082, 17.711], [8.118, 1.306, 7.175], [9.089, 10.562, 9.962], [4.944, 3.865, 12.196], [5.619, 5.34, 8.273], [2.77, 7.05, 11.968], [2.75, 0.342, 9.711], [8.513, 7.569, 15.846], [3.418, 9.474, 7.256], [4.588, 8.807, 11.418], [8.483, 7.932, 8.201], [4.63, 7.921, 13.883], [4.455, 5.193, 5.705], [5.246, 6.572, 5.342], [1.819, 4.564, 6.069], [5.017, 10.359, 11.467], [4.248, 5.209, 7.363], [4.272, 7.525, 12.325], [0.754, 3.689, 10.207], [2.177, 4.999, 13.336], [1.311, 2.444, 11.12], [0.328, 7.123, 8.665], [8.158, 7.32, 12.752], [8.064, 3.395, 14.252], [1.606, 4.988, 10.686], [0.644, 3.569, 8.574], [4.739, 2.2, 7.419], [10.146, 8.079, 6.291], [4.772, 8.794, 6.68], [9.404, 7.204, 11.709], [6.522, 4.073, 7.754], [7.016, 1.912, 6.142], [3.622, 9.763, 8.859], [6.17, 6.789, 7.801], [6.46, 10.457, 10.735], [5.922, 2.996, 6.663], [5.887, 7.631, 6.427], [7.664, 0.829, 10.092], [8.675, 8.676, 6.775], [5.667, 3.333, 16.034], [8.685, 10.321, 6.824], [10.274, 0.65, 12.173], [0.257, 4.085, 5.966], [2.465, 3.141, 6.591], [0.144, 6.366, 12.352], [2.119, 8.528, 7.109], [7.323, 1.287, 8.59], [10.026, 3.853, 7.42], [3.101, 0.407, 6.523], [5.366, 3.873, 5.403], [5.726, 5.001, 11.335], [0.922, 7.451, 7.172], [8.423, 3.526, 11.43], [8.983, 3.461, 12.95], [9.201, 5.213, 7.82], [1.044, 1.595, 12.519], [5.231, 5.173, 9.81], [3.167, 1.871, 7.271], [7.318, 8.254, 5.937], [10.038, 2.571, 22.399], [8.683, 9.575, 23.859], [3.432, 6.071, 23.869], [8.683, 6.07, 23.86], [10.051, 6.07, 22.392], [7.381, 4.318, 23.498], [10.051, 9.572, 22.39], [2.046, 6.531, 18.914], [7.054, 4.705, 14.261], [4.825, 9.456, 20.287], [2.136, 7.82, 23.499], [7.388, 7.821, 23.49], [9.869, 2.44, 20.317], [8.624, 0.835, 21.909], [6.233, 2.573, 23.927], [7.401, 6.696, 17.508], [0.407, 7.765, 19.302], [3.375, 4.313, 21.918], [6.391, 7.66, 18.955], [2.128, 0.823, 23.506], [6.058, 5.156, 17.78], [3.839, 0.653, 18.364], [4.625, 6.049, 20.227], [3.698, 3.77, 18.134], [7.746, 8.569, 20.034], [0.98, 2.571, 23.928], [5.904, 4.318, 22.114], [5.431, 0.803, 19.673], [7.34, 3.445, 17.346], [4.798, 6.071, 22.396], [0.655, 4.318, 22.116], [6.243, 6.076, 23.919], [10.222, 0.566, 15.62], [7.425, 9.718, 14.576], [3.387, 7.823, 21.914], [5.902, 0.825, 22.114], [4.786, 2.572, 22.405], [7.318, 3.749, 19.48], [3.739, 7.849, 19.645], [3.556, 2.796, 14.568], [6.244, 9.569, 23.92], [6.917, 2.164, 13.99], [5.913, 7.822, 22.102], [0.552, 3.987, 18.372], [7.381, 0.824, 23.498], [8.571, 10.148, 17.742], [4.798, 9.573, 22.398], [10.645, 2.214, 16.676], [3.424, 2.574, 23.887], [9.398, 4.257, 19.539], [8.625, 4.312, 21.91], [2.15, 4.936, 17.65], [0.991, 6.074, 23.923], [9.81, 9.455, 20.203], [3.432, 9.574, 23.87], [4.894, 2.613, 20.313], [0.654, 0.825, 22.115], [3.373, 0.835, 21.92], [2.208, 10.032, 17.68], [5.978, 7.254, 15.935], [2.13, 4.318, 23.505], [8.675, 2.573, 23.878], [8.969, 2.33, 17.958], [0.665, 7.822, 22.106], [1.381, 3.815, 16.04], [8.638, 7.823, 21.905], [4.267, 2.134, 16.981], [9.492, 9.391, 16.322], [7.318, 10.524, 19.826], [0.99, 9.568, 23.922], [8.882, 7.632, 18.652], [0.569, 8.659, 17.386], [2.382, 1.262, 16.316], [2.233, 0.53, 12.905], [10.1, 6.051, 20.246], [3.01, 6.001, 16.114], [6.302, 0.514, 14.329], [9.321, 0.79, 19.314], [4.992, 0.678, 15.532], [3.803, 8.426, 17.714], [8.787, 3.166, 15.656], [5.11, 0.304, 13.037], [3.218, 0.514, 14.56], [2.769, 9.308, 15.551], [3.85, 0.768, 10.822], [3.961, 7.666, 15.852], [7.15, 7.759, 14.371], [2.04, 9.045, 19.54], [7.293, 4.658, 11.303], [5.362, 4.368, 19.52], [5.332, 3.61, 14.1], [0.653, 0.863, 18.212], [5.424, 6.412, 12.057], [6.041, 1.893, 18.005], [1.981, 3.706, 14.413]]}, "run_times": ["melt and quench of 2 cells with the learned potential PET-MAD, 64 runs (167 atoms): 3,048 to 6,376 s each on 4 vCPUs (AMD EPYC, Intel Xeon).", "r²SCAN relaxation, 128 runs (167 atoms): 121 to 1,069 s each on 16 vCPUs (AMD EPYC, Intel Xeon).", "HSE06 single point, 2 runs (167 atoms): 649 to 962 s each on 16 vCPUs (Intel Xeon)."]}